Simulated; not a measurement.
{"formula": "Sr3Zn2Si2", "space_group": "C2/m", "property": "electric field gradients and quadrupole couplings", "method": {"name": "r²SCAN", "program": "dft", "known_error": "In our tests on 74 crystals, 83 quadrupole couplings of various elements lay typically 10% from the measured ones, and within 25% four times in five, though small ones can be far off."}, "notes": ["The gradients are for atoms at rest. Vzz is the tensor's principal value of largest size. A coupling is the size of eQVzz/h, for the isotope's tabulated quadrupole moment Q (Stone, IAEA, INDC(NDS)-0833, 2021). A site's number counts its element's sites in the structure's order."], "caution": "Some of these results are doubtful; see the notes after them.", "structure": {"cell": {"a": 11.492, "b": 4.715, "c": 7.46, "beta": 111.75}, "sites": [["Sr", "2a", 0, 0, 0], ["Sr", "4i", 0.1738, 0, 0.6236], ["Zn", "4i", 0.3072, 0, 0.0766], ["Si", "4i", 0.4809, 0, 0.6544]], "relaxed_in": "r²SCAN", "starting_structure": "a calculated one from the Alexandria database"}, "values": {"sites": {"Sr1": {"Vzz_1e21_V_per_m2": -3.22, "asymmetry": 0.67, "isotope": "87Sr", "quadrupole_coupling_size_MHz": 23.8, "highest_NQR_line_MHz": 3.81}, "Sr2": {"Vzz_1e21_V_per_m2": -2.43, "asymmetry": 0.72, "isotope": "87Sr", "quadrupole_coupling_size_MHz": 17.9, "highest_NQR_line_MHz": 2.85}, "Zn": {"Vzz_1e21_V_per_m2": 10.3, "asymmetry": 0.39, "Vzz_axis": "at 84° to its shortest bond (to Si)", "isotope": "67Zn", "quadrupole_coupling_size_MHz": 30.3, "highest_NQR_line_MHz": 8.85}, "Si": {"Vzz_1e21_V_per_m2": 3.42, "asymmetry": 0.33}}}, "ground_state": {"method": "r²SCAN", "program": "dft", "energy_above_hull_meV_per_atom": 84, "magnetic_order": "none"}, "notes_on_the_results": {"notes": ["At Sr1, Sr2 and Si, a coarser mesh of k-points may change the gradient by up to a quarter, or by 0.04 × 10²¹ V/m² where it is small."]}, "run_times": {"this_property": ["r²SCAN single point with electric field gradients, 2 runs (7 atoms): 14 s (972 k-points) and 20 s (2,112 k-points) on 16 vCPUs (AMD EPYC)."]}}